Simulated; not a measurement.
{"formula": "LaPt4In", "space_group": "F-43m", "property": "surface energy and work function", "of": {"face": "(1 1 1)", "terminations": ["half a plane of In, with Pt at 0.54 Å beneath it as cut", "half a plane of In, with 3 Pt at 1.66 Å beneath it as cut"]}, "method": {"name": "r²SCAN on a slab", "program": "dft", "known_error": "In our r²SCAN tests, work functions were 0.2 eV too low on average and up to 0.7 (37 faces of 16 crystals), and five elements' mean surface energies within 21% of measurement; compounds' are untested."}, "notes": ["The surface stress is rough: in our test on one face of a metal, it went from 0.8 to 1.9 N/m with the mesh and the thickness.", "The cut leaves half of one plane on each side, and a face that ends in a whole plane can have very different values.", "The cut breaks 23.4 Pt–In (3.19 Å), 11.7 La–Pt (3.19 Å), 11.7 Pt–Pt (2.70 Å) and 7.8 La–In (3.33 Å) bonds per nm², for the two new faces together.", "The slab's two sides differ, so its energy and stress are their means, and any pair of numbers is in the order of the terminations.", "The slab is bare and stoichiometric. A learned potential (PET-OMat) chose its cut and starting positions, from which r²SCAN relaxed it, with its middle held. A reconstruction may have been missed, and no other thickness was tried.", "The values leave out spin–orbit coupling."], "values": {"mean_surface_energy_J_per_m2": 1.32, "work_function_eV": [3.93, 4.44], "mean_tensile_surface_stress_averaged_over_directions_N_per_m": 1.7, "outer_atoms_move_out_from_slab_middle_A": [{"In": -0.01}, {"In": -0.22}]}, "structure": {"cell": {"a": 7.698}, "sites": [["La", "4a", 0, 0, 0], ["Pt", "16e", 0.6242, 0.6242, 0.6242], ["In", "4c", 0.25, 0.25, 0.25]], "relaxed_in": "r²SCAN", "starting_structure": "a calculated one from the Materials Project", "slab": {"atoms": 48, "thickness_A": 17.8, "surface_cell": {"a": 5.44, "b": 9.43, "gamma": 90.0}}}, "ground_state": {"method": "r²SCAN", "program": "dft", "energy_above_hull_meV_per_atom": 0, "magnetic_order": "none"}, "notes_on_the_results": {"notes": ["Another cut of this face gives 1.3 J/m², as the mean of its two sides."]}, "run_times": {"this_property": ["The learned potential PET-OMat, first guess at the structure, which DFT may not use (6 atoms): 10 s on 4 vCPUs (Intel Xeon).", "The learned potential PET-OMat, screening and relaxations of candidate slabs, 3 runs (at most 112 atoms): from 64 s (1 face) to 2.9 min (7 faces) on 16 vCPUs (AMD EPYC), summing to 5.2 min.", "r²SCAN relaxation in a fixed cell, 5 runs (cell with vacuum): from 38 s (24 atoms, 49 k-points, 5 steps) to 3.1 min (48 atoms, 28 k-points, 5 steps) on 16 vCPUs (AMD EPYC), summing to 7.9 min.", "r²SCAN single point, 7 runs: from 30 s (24 atoms, 100 k-points, cell with vacuum) to 3.2 min (48 atoms, 60 k-points, cell with vacuum) on 16 vCPUs (AMD EPYC), summing to 11 min.", "r²SCAN single point, 2 runs (6 atoms): 58 s (1,500 k-points) and 1.7 min (1,920 k-points) on 4 vCPUs (AMD EPYC).", "Together these used 6.5 vCPU-hours.", "These runs were for 5 cuts of its faces together."]}}